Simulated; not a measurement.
{"formula": "MnTaTe5", "space_group": "Cmcm", "property": "one free layer's structure and bands, and the energy to peel it off the crystal", "method": {"name": "r²SCAN+rVV10", "program": "dft", "known_error": "Layers with moments or a Hubbard U are all but untested against measurement, and in our tests of r²SCAN+rVV10 on others its exfoliation energies lay within the wide scatter of measurements for three crystals and 35% under the one measurement for a fourth, and of gapless layers only graphene has been compared, whose work function it put 0.3 eV too low."}, "notes": ["The layer's values leave out spin–orbit coupling.", "The free layer keeps the order of spins that it has within the crystal, and no other was tried.", "r²SCAN can give a metal moments that the real one lacks, so the layer's may be false, and so may the bands that it has with them.", "The shortest contact between the crystal's layers is Te–Te.", "The layer was relaxed with about 14 Å of vacuum between its images, keeping its symmetry, and wasn't tested for distortions or unstable vibrations. Its cell is converged to about 0.3% by its stress, with any steps made between relaxations in fixed cells.", "The space group and the ground state are the bulk crystal's, as are the sizes of the errors in the later notes, though their warnings about the method hold for the layer too.", "The remaining notes are on the crystal's structure and ground state.", "A non-collinear magnetic order, of which none was calculated, may be lower.", "r²SCAN+rVV10 can give a metal moments that are too large, or that the real one lacks, and can choose the wrong order."], "structure": {"free_layer": {"layer_group_in_its_standard_setting": "pmma", "cell": {"a": 3.725, "b": 15.397, "gamma": 90.0}, "columns": ["element", "x", "y", "height_Å", "moment_within_its_sphere_μB"], "atoms": [["Mn", 0.0, 0.0, 0.0, -3.58], ["Mn", 0.0, 0.5, 0.0, 3.58], ["Ta", 0.5, 0.25, -0.069, 0.0], ["Ta", 0.5, 0.75, 0.069, 0.0], ["Te", 0.0, 0.25, -2.202, 0.0], ["Te", 0.5, 0.0799, -1.524, 0.12], ["Te", 0.5, 0.4201, -1.524, -0.12], ["Te", 0.0, 0.6467, -1.44, -0.05], ["Te", 0.0, 0.8533, -1.44, 0.05], ["Te", 0.0, 0.1467, 1.44, 0.05], ["Te", 0.0, 0.3533, 1.44, -0.05], ["Te", 0.5, 0.5799, 1.524, -0.12], ["Te", 0.5, 0.9201, 1.524, 0.12], ["Te", 0.0, 0.75, 2.202, 0.0]], "relaxed_in": "r²SCAN+rVV10"}, "bulk_crystal": {"cell": {"a": 3.706, "b": 13.673, "c": 15.487}, "sites": [["Mn", "4a", 0, 0, 0], ["Ta", "4c", 0, 0.4881, 0.25], ["Te", "4c", 0, 0.8325, 0.25], ["Te", "8f", 0, 0.1, 0.148], ["Te", "8f", 0, 0.3863, 0.0786]], "relaxed_in": "r²SCAN+rVV10", "starting_structure": "a guess, made by putting other elements into another crystal's structure, and relaxing or resizing it with learned potentials"}}, "values": {"exfoliation_energy_meV_per_Å2": 21.2, "exfoliation_energy_meV_per_atom": 87, "layer_band_gap_eV": 0.0, "layer_states_at_fermi_level_per_eV_per_atom": 0.15, "layer_work_function_eV": 4.85, "layer_magnetic_order": "antiferromagnetic", "layer_thickness_between_outermost_nuclei_Å": 4.4, "layer_strain_when_freed_percent": {"least": -0.6, "greatest": 0.5}, "layer_spacing_in_the_crystal_Å": 6.84, "shortest_contact_between_layers_Å": 4.0}, "ground_state": {"method": "r²SCAN+rVV10", "program": "dft", "energy_above_hull_meV_per_atom": 22, "magnetic_order": "antiferromagnetic"}, "run_times": {"this_property": ["r²SCAN+rVV10 single point, 9 runs (spin-polarised): from 48 s (14 atoms, 60 k-points, cell with vacuum) to 7.3 min (28 atoms, 300 k-points) on 16 vCPUs (Intel Xeon), summing to 35 min.", "r²SCAN+rVV10 relaxation in a fixed cell, 4 runs (14 atoms, 60 k-points, spin-polarised, cell with vacuum): from 67 s to 1.8 min (both of those: 4 steps) on 16 vCPUs (Intel Xeon), summing to 5.8 min.", "r²SCAN+rVV10 single point with band energies (14 atoms, 60 k-points, bands at 98 k-points, spin-polarised, cell with vacuum): 80 s on 16 vCPUs (Intel Xeon).", "Together these used 11 vCPU-hours."]}}